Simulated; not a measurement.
{"formula": "Mn3Pt12Al", "space_group": "P4/mmm", "property": "electric field gradients and quadrupole couplings", "method": {"name": "r²SCAN", "program": "dft", "known_error": "These runs use the DFT code's usual PAW data, as the ground state did."}, "notes": ["The gradients are for atoms at rest. Vzz is the tensor's principal value of largest size. A coupling is the size of eQVzz/h, for the isotope's tabulated quadrupole moment Q (Stone, IAEA, INDC(NDS)-0833, 2021). A site's number counts its element's sites in the structure's order.", "Spin–orbit coupling is left out, which can move the gradients at and beside Pt. In our tests it moved some heavy elements' by next to nothing, and Bi's in Bi₂Se₃ by over half.", "The gradients are those of the magnetic state, whose order, uneven filling of the orbitals or slight distortion can give a site a gradient or an asymmetry that the structure's symmetry forbids. Where it makes a site's atoms differ, the largest is given. An NQR line leaves out the hyperfine field of that order, which would split it.", "The remaining notes are on the crystal's structure and ground state.", "r²SCAN can give a metal moments that are too large, or that the real one lacks, and can choose the wrong order."], "caution": "Some of these results are doubtful; see the notes after them.", "structure": {"cell": {"a": 3.906, "c": 15.606}, "sites": [["Mn", "1a", 0, 0, 0], ["Mn", "2g", 0, 0, 0.2506], ["Pt", "1c", 0.5, 0.5, 0], ["Pt", "1d", 0.5, 0.5, 0.5], ["Pt", "2h", 0.5, 0.5, 0.2513], ["Pt", "4i", 0, 0.5, 0.1254], ["Pt", "4i", 0, 0.5, 0.3769], ["Al", "1b", 0, 0, 0.5]], "relaxed_in": "r²SCAN", "starting_structure": "a calculated one from the Alexandria database"}, "values": {"sites": {"Mn1": {"Vzz_1e21_V_per_m2": 0.1, "asymmetry": 0.0, "isotope": "55Mn", "quadrupole_coupling_size_MHz": 0.779, "highest_NQR_line_MHz": 0.234}, "Mn2": {"Vzz_1e21_V_per_m2": 0.01}, "Pt1": {"Vzz_1e21_V_per_m2": -1.65, "asymmetry": 0.0, "Vzz_axis": "along c"}, "Pt2": {"Vzz_1e21_V_per_m2": -9.4, "asymmetry": 0.0, "Vzz_axis": "along c"}, "Pt3": {"Vzz_1e21_V_per_m2": -4.26, "asymmetry": 0.0, "Vzz_axis": "along c"}, "Pt4": {"Vzz_1e21_V_per_m2": -2.92, "asymmetry": 0.03, "Vzz_axis": "at right angles to c"}, "Pt5": {"Vzz_1e21_V_per_m2": -7.51, "asymmetry": 0.12, "Vzz_axis": "at right angles to c"}, "Al": {"Vzz_1e21_V_per_m2": -0.21, "asymmetry": 0.0, "isotope": "27Al", "quadrupole_coupling_size_MHz": 0.736, "highest_NQR_line_MHz": 0.221}}}, "ground_state": {"method": "r²SCAN", "program": "dft", "energy_above_hull_meV_per_atom": 5, "magnetic_order": "ferromagnetic"}, "notes_on_the_results": {"notes": ["By Löwdin's projections in the DFT code, Pt2's d orbitals hold 8.96 electrons, and dxy + dx²−y² − (dxz + dyz)/2 − dz² is +0.05, with z along the axis of Vzz; Pt3's d orbitals hold 9.01 electrons, and dxy + dx²−y² − (dxz + dyz)/2 − dz² is +0.10, with z along the axis of Vzz; Pt5's d orbitals hold 8.99 electrons, and dxy + dx²−y² − (dxz + dyz)/2 − dz² is +0.07, with z along the axis of Vzz. These counts move charge from anions to cations, so they compare only between sites with like neighbours, and to about 0.03 electron. A positive imbalance makes Vzz more positive, but uneven p orbitals, which aren't counted, often outweigh it.", "The gradient at Pt1, Pt2, Pt3, Pt4 and Pt5 is what is left of large parts that cancel.", "At Mn1, Mn2 and Al, a coarser mesh of k-points may change the gradient by up to a quarter, or by 0.04 × 10²¹ V/m² where it is small.", "We haven't compared a gradient at Pt1, Pt2, Pt3, Pt4 and Pt5 with measurement, so the known error doesn't cover it.", "At Mn2 the asymmetry comes out as 0.00, and 55Mn's coupling and highest NQR line as 0.079 and 0.024 MHz. Only Vzz is given as a value, and it shows only that the gradient is near zero, since in a metal so small a one may be mostly the k-mesh's noise."]}, "run_times": {"this_property": ["r²SCAN single point with electric field gradients (16 atoms, 768 k-points, spin-polarised): 1.8 min on 16 vCPUs (Intel Xeon).", "r²SCAN single point with electric field gradients on a coarser k-mesh as a check (16 atoms, 392 k-points, spin-polarised): 4.3 min on 4 vCPUs (Intel Xeon).", "r²SCAN single point (16 atoms, 1,152 k-points, spin-polarised): 1.9 min on 16 vCPUs (AMD EPYC).", "Together these used 77 vCPU-minutes."]}}